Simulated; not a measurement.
{"formula": "BiMoF6", "space_group": "R-3", "property": "effective masses", "method": {"name": "r²SCAN+U without spin–orbit coupling or phonons, as the bare bands' conductivity masses, averaged over each edge's carriers at 300 K", "program": "The DFT code and BoltzTraP2 26.3.1"}, "notes": ["A carrier's mass is the harmonic mean over directions.", "The distance to the next band is the least at one k-point, among the states within 0.1 eV of the edge.", "A density-of-states mass is that of one band with both spins which would hold as many carriers.", "Spin–orbit coupling on its heavy atoms can change the masses markedly.", "The moments are held in their order, which a real crystal may have lost at 300 K. Another order, even of nearly the same energy, can halve or double a heavy mass.", "These masses can depend strongly on the U, and with the same U two codes differed by a quarter in one of our tests. Real carriers in such a crystal may hop as small polarons, which are left out.", "Coordinates of k are in the reciprocal axes of the conventional cell.", "The remaining notes are on the crystal's structure and ground state.", "The gap in r²SCAN+U may be too narrow, but a U on Mo or W can also open a gap in a crystal that is really a metal.", "r²SCAN+U can choose the wrong magnetic order, or give one to a crystal that really has none."], "caution": "Some of these results are doubtful; see the notes after them.", "structure": {"cell": {"a": 5.388, "c": 15.496}, "sites": [["Bi", "3a", 0, 0, 0], ["Mo", "3b", 0, 0, 0.5], ["F", "18f", 0.0208, 0.3648, 0.2465]], "relaxed_in": "r²SCAN+U (U = 2.7 eV on Mo)", "starting_structure": "a calculated one from the Alexandria database"}, "values": {"electron_mass_mₑ": 0.86, "electron_masses_by_direction_mₑ": {"in the ab plane": 0.89, "along c": 0.81}, "electron_density_of_states_mass_mₑ": 1.3, "effective_density_of_conduction_states_at_300_K_per_cm3": 3.6e+19, "conduction_bottom_at": "zone-boundary point k = (0.5, 0, 0.5)", "distance_to_the_next_conduction_band_of_its_spin_eV": 0.56, "distance_to_the_conduction_bottom_of_the_other_spin_eV": 0.22, "hole_mass_mₑ": 3.5, "hole_masses_by_direction_mₑ": {"in the ab plane": 4.2, "along c": 2.6}, "hole_density_of_states_mass_mₑ": 4.6, "effective_density_of_valence_states_at_300_K_per_cm3": 2.5e+20, "valence_top_at": "zone-boundary point k = (0, 0.5, 1)", "distance_to_the_next_valence_band_of_its_spin_eV": 0.05, "distance_to_the_valence_top_of_the_other_spin_eV": 1.87}, "ground_state": {"method": "r²SCAN+U", "program": "dft", "energy_above_hull_meV_per_atom": 56, "magnetic_order": "ferromagnetic", "kind_of_order_is_decided_in_this_method": false}, "notes_on_the_results": {"notes": ["The remaining notes are on the crystal's structure and ground state.", "The magnetic order is undecided, since the lowest states are too close to rank with confidence.", "The gap depends on the order: in r²SCAN+U and on the same k-points, another state, with opposed spins and no net moment, has a gap that is 0.25 eV wider."], "on_the_method": {"known_error": "We have no test on magnets or on bands as narrow as its holes', whose masses depend strongly on the functional and the U, and whose real carriers often hop as small polarons."}}, "run_times": {"this_property": ["r²SCAN+U single point with band energies, 5 runs (8 atoms, 392 k-points, spin-polarised): from 11 s (bands at 74 k-points) to 17 s (bands at 320 k-points) on 16 vCPUs (AMD EPYC), summing to 75 s.", "BoltzTraP2, band interpolation and Boltzmann transport (8 atoms, 5 bands, 594 irreducible k-points): 10 s on 4 vCPUs (Intel Xeon).", "Together these used 21 vCPU-minutes."]}}